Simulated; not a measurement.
{"formula": "NiZnSb", "space_group": "F-43m", "property": "phonon-limited electrical resistivity", "method": {"name": "Harmonic phonons and their coupling to the electrons by linear response in r²SCAN, without spin–orbit coupling, and then the Boltzmann equation, whose result our own script scales to the converged plasma energy", "program": "dft", "known_error": "In our tests it gave 0.35 to 1.6 times the measured resistivities of 37 compounds, and typically 0.85 times."}, "notes": ["The mesh of phonons stands for a supercell 12 Å wide. The electrons' smearing of 0.4 eV, with which the phonons were calculated, can hide a weak charge-density wave. For the sums over the Fermi surface, the phonons and their coupling were interpolated onto a much denser mesh.", "The wire is a square one along an edge of the cubic cell, whose walls scatter every electron diffusely. Wires in other directions may differ: in our two tests on cubic metals, they gave up to 7% more in NiAl, and about twice as much in ReO₃.", "In our tests on 20 superconductors, λ in r²SCAN was typically 1.5 times the value inferred from experiment."], "caution": "Some of these results are doubtful; see the notes after them.", "values": {"resistivity_300K_microohm_cm": 7.7, "resistivity_rise_300K_percent_per_K": 0.36, "resistivity_77K_microohm_cm": 1.3, "resistivity_of_8nm_wire_along_best_of_three_axes_300K_microohm_cm": 18, "current_weighted_mean_free_path_300K_nm": 13, "drude_lifetime_300K_fs": 14, "electronic_thermal_conductivity_by_wiedemann_franz_300K_W_per_m_K": 95, "plasma_energy_eV": 6.8, "root_mean_square_fermi_speed_1e6_m_per_s": 0.91, "states_of_both_spins_at_fermi_level_per_eV_per_atom": 0.36, "electron_phonon_coupling_lambda": 0.32, "transport_electron_phonon_coupling": 0.31, "phonon_energy_below_which_half_of_the_transport_coupling_lies_meV": 16, "phonon_energy_below_which_half_of_the_resistivity_at_77K_lies_meV": 15}, "structure": {"cell": {"a": 5.882}, "sites": [["Ni", "4a", 0, 0, 0], ["Zn", "4c", 0.25, 0.25, 0.25], ["Sb", "4d", 0.75, 0.75, 0.75]], "relaxed_in": "r²SCAN", "starting_structure": "a calculated one from the Materials Project"}, "ground_state": {"method": "r²SCAN", "program": "dft", "energy_above_hull_meV_per_atom": 0, "magnetic_order": "none"}, "notes_on_the_results": {"notes": ["In μΩ cm, the resistivity is 1207 times the transport coupling, λ_tr, over the square of the plasma energy in eV, times 0.96 for how fully 300 K excites the phonons, and times 0.98 for the rest: the current favours the states that scatter least, and the bands change within kT of the Fermi level. The rise with temperature and the value at 77 K are by Ziman's formula, which at 77 K lay 10 to 80% above the full Boltzmann equation in our tests.", "The mean free path isn't scaled to the converged plasma energy, and its convergence with the mesh for the Fermi surface wasn't checked. With an eighth of the points on the mesh for the Fermi surface, the resistivity comes out 4% lower, and the wire's differs by 1%. The full mesh's density of states is within 3% of the converged one. The phonons' own mesh wasn't refined. The phonons were calculated directly at none of the wavevectors that would double the primitive cell, so an instability there could be missed."]}, "run_times": {"this_property": ["r²SCAN single point (3 atoms, 6×6×6 k-mesh): 3 s on 4 vCPUs (AMD EPYC 9R45).", "r²SCAN relaxation, 2 runs (3 atoms, 4 steps): 5 s (9×9×9 k-mesh) and 15 s (16×16×16 k-mesh) on 4 vCPUs.", "r²SCAN DFPT electron–phonon coupling with its ground state, Boltzmann resistivity and Eliashberg equations (3 atoms, 9×9×9 k-mesh, 3×3×3 q-mesh, 24×24×24 fine k- and q-mesh): 4.3 min on 16 vCPUs (AMD EPYC).", "Together these used 71 vCPU-minutes."]}}